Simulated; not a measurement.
{"series": "MoOBr* → MoBr* + O* on Mo₃Si(110)", "what_changes": "the layer that covers the face", "about": "These values are gathered from the members' own records, and the series may have further members that aren't given here. A pair of members is compared in the methods that have both. The methods disagree on it if two put it in opposite orders, each by more than any stated margin, and it's otherwise too close to tell if one is within that margin. Signs are counted likewise. A percentage is null where the mean size is within the margin. Agreement between methods doesn't show that they're right.", "quantities": [{"quantity": "the top above the reactants, in eV", "methods_and_checks": ["Plane-wave PAW DFT. rev-vdW-DF2 made the structures and vibrations, from starts that learned potentials proposed, and r²SCAN+rVV10, optB88-vdW and RPBE are single points on those structures. optB88-vdW is close kin to rev-vdW-DF2, so their agreement shows little. RPBE has no dispersion, so it binds large fragments too weakly, to the slab and to each other. A star marks what is adsorbed. Energies are electronic, with no zero-point energy unless they say so. PET-MAD ran with D3 dispersion. A covered cell keeps its whole layer, and no barrier to getting through that is counted. Against 15 barriers of small molecules on Ru, Rh, Ir and NiAl, derived from measurements (three are those of functionals that match molecular beams, one of them RPBE), the mean absolute error was 0.41 eV (46% of the mean size) in rev-vdW-DF2, 0.50 (55%) in r²SCAN+rVV10, 0.35 (39%) in optB88-vdW and 0.16 (18%) in RPBE. On average rev-vdW-DF2 put the 7 from the gas 0.56 eV (77%) too low, the 5 splittings on the surface 0.29 eV (31%) too low and the 3 recombinations 0.28 eV (22%) too high. In rev-vdW-DF2, 29 differences between them of over 0.2 eV (0.87 on average) were 58% off, and 86% had the right sign. So rev-vdW-DF2 missed our pass mark (0.2 eV and 25%, with differences under 50% off and 85% right in sign). RPBE met it. Trends between faces are barely tested. No measured case had a halogen, a precursor or a large ligand, or was on Mo or a silicide. That check is of clean faces. Among spectators only two values were checked, water's binding among O on Ru and CO's barrier to burning among O on Rh (with 0.44 of a layer, against the measured 0.5), and the mean absolute error was 0.18 eV (20% of the mean size) in rev-vdW-DF2, 0.33 (37%) in r²SCAN+rVV10, 0.18 (21%) in optB88-vdW and 0.27 (30%) in RPBE. These are too few for a pass."], "members": [{"member": "none", "rev-vdW-DF2": 0.88, "r²SCAN+rVV10": 0.99, "optB88-vdW": 0.86, "RPBE": 0.89}, {"member": "O*, 12 in the cell, or 8.9 a nm²", "note": "Its own record lists doubts. ", "rev-vdW-DF2": 0.74, "r²SCAN+rVV10": 0.7, "optB88-vdW": 0.78, "RPBE": 0.7}, {"member": "Si*, 24 in the cell, or 17.7 a nm²", "note": "Its own record lists doubts.", "rev-vdW-DF2": 0.51, "r²SCAN+rVV10": 0.71, "optB88-vdW": 0.51, "RPBE": 0.66}], "agreement": {"margin": 0.05, "all methods but RPBE": {"on_each_member's_sign": {"agree": 3, "disagree": 0}, "on_each_pair's_order": {"agree": 2, "disagree": 0, "too_close_to_tell": 1}}, "all methods": {"on_each_member's_sign": {"agree": 3, "disagree": 0}, "on_each_pair's_order": {"agree": 2, "disagree": 0, "too_close_to_tell": 1}}, "r²SCAN+rVV10 against rev-vdW-DF2": {"on_each_member's_sign": {"agree": 3, "disagree": 0}, "on_each_pair's_order": {"agree": 2, "disagree": 0, "too_close_to_tell": 1}, "mean_difference": 0.09, "mean_absolute_difference_as_percent_of_the_mean_size": 16.4, "mean_absolute_difference_in_changes_between_members_as_percent_of_their_mean_size": 64.9}, "optB88-vdW against rev-vdW-DF2": {"on_each_member's_sign": {"agree": 3, "disagree": 0}, "on_each_pair's_order": {"agree": 3, "disagree": 0}, "mean_difference": 0.00667, "mean_absolute_difference_as_percent_of_the_mean_size": 2.8, "mean_absolute_difference_in_changes_between_members_as_percent_of_their_mean_size": 16.2}, "RPBE against rev-vdW-DF2": {"on_each_member's_sign": {"agree": 3, "disagree": 0}, "on_each_pair's_order": {"agree": 2, "disagree": 0, "too_close_to_tell": 1}, "mean_difference": 0.04, "mean_absolute_difference_as_percent_of_the_mean_size": 9.4, "mean_absolute_difference_in_changes_between_members_as_percent_of_their_mean_size": 51.4}}}]}